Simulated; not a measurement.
{"property": "core-level binding energies and their shifts (XPS)", "surface": "amorphous SiO₂ with 2.1 OSiMe₃ and 2.1 OH per nm²", "species": "O (oxygen atom), after a reaction on the surface. It has become CH3O (with CH3 from the slab, bonded to the surface's Si). Within the slab 1 Si–C bond opened.", "structure_from": "r²SCAN+rVV10 in our DFT code relaxed it, after a search with a learned potential. That search was for the whole adsorbate and met this product on the way, so other products may lie lower, and the barrier to it wasn't calculated. In that functional it lies at -5.37 eV from the clean slab and the free adsorbate.", "series": ["Core levels of the products of the adsorption of single atoms on amorphous SiO₂ with 2.1 OSiMe₃ and 2.1 OH per nm², changing the element", "Core levels of the products of the adsorption of OHx on amorphous SiO₂ with 2.1 OSiMe₃ and 2.1 OH per nm², changing the number of H", "Core levels of the products of the adsorption of O on amorphous SiO₂, changing how the surface is ended"], "slab": "The slab was cut from a glass that the learned potential PET-MAD-S 1.6 quenched from the melt, and that r²SCAN+rVV10 relaxed to zero stress. Its lower part is held, and the cut bonds there are capped with H or OH. That potential chose which silanols to condense, and annealed the top, and r²SCAN+rVV10 then chose among several forms. SiMe₃ took the place of H in half of the silanols. Here its cell has 61 O, 32 Si, 36 H and 9 C in all, on 1.45 nm², which makes 0.69 of the added species per nm². This is one patch of 1.5 nm² of one glass, whose sites differ from each other and from other patches'. It has strained small rings, and hollows about 5 Å deep. The clean face is metastable, as a rearranged form of a slab of 137 atoms lies about 0.1 eV lower in r²SCAN+rVV10.", "definition": "A binding energy is the energy that takes one electron out of that atom's core shell, with the other electrons relaxed and the nuclei held, as in the main line of an X-ray photoelectron spectrum (XPS). It counts from the clean face's vacuum level, with the substrate's own lines held where they are on the clean face, as spectra are aligned in practice. A measured spectrum counts from the sample's Fermi level, and so lies several eV lower, so it's the distances between the lines here, the substrate's included, that compare with one. A shift is this line less the other, so that a positive one is a higher binding energy. Its initial-state part is the change in the depth of the shell's Kohn–Sham level without a hole, and its final-state part is the rest, which is negative where the hole is better screened. Satellites, multiplets and vibrations are left out.", "method": "Plane-wave PAW DFT in VASP 6.6.1, in r²SCAN, HSE06 and PBEsol, all on that one structure, with a cutoff of 450 eV, real-space projectors, Gaussian smearing of 0.05 eV, the Γ point, and the Coulomb kernel cut off across the vacuum. The PAW files are O, Si_GW, H and C. Each energy is the difference of two self-consistent total energies, with and without the hole (ΔSCF). The hole is spherical and has no spin, and the rest of the core is frozen. The runs have no spin. The electron leaves the slab. Our own classical correction turns the thin slab, with a hole in every cell, into a thick solid with one hole. It treats the hole as a charge in a layered dielectric (after Komsa and Pasquarello, Phys. Rev. Lett. 110, 095505, 2013), whose permittivity is the slab's own answer to a field in r²SCAN. With a hole the bands' fillings are held, with few or no empty bands, so VASP's warnings of too few bands and of their order are expected. The energy is minimised until a step gains under 3 meV, or for at most 16 steps (twice, if those still gain over 30), in PBEsol from the ground state's orbitals, and then in each other functional from the last one's. That aims at the state which grows out of the ground state, though where the hole pulls an empty level down, electrons can drift into it. Charges are Bader's, from critic2, and count the hole's own. They're only a rough guide to a shift, since a hole makes its atom's basin swell, and the border between two atoms of one element moves easily. So a species' gain of Bader electrons overstates what the hole draws from the slab, most of all where its atom is bonded to the surface. A bond here is a distance within about 0.4 Å of the sum of two covalent radii.", "scale": "The calculation gives only differences, so each functional is made to match one measured line of each element, which no shift depends on: O 1s at 539.9 eV in H2O gas (as given by Ozaki et al., 2016); Si 2p3/2 at 107.1 eV in SiH4 gas (our estimate from the 107.3 eV that Ozaki et al., 2016 give for Si 2p, which we take for the doublet's centre); C 1s at 290.84 eV in CH4 gas (as given by Wang and Chong, 2025).", "known_errors": "Our lab check was on OH, water and small molecules on oxides, half of them on TiO₂. r²SCAN missed 14 measured shifts between two lines of one element in one sample by 0.30 eV on average, or 11% of their mean size (HSE06 by 0.31 eV and PBEsol by 0.29 eV), and by 1.1 at most, and had the right sign in 14 of the 14 of 0.2 eV or more. It missed 4 distances between lines of unlike elements by 0.34 eV on average, or 0.16% (HSE06 by 0.26 eV and PBEsol by 0.53 eV), and by 0.5 at most. That met our own marks. It had no case like this one, with such a species on this sort of substrate, so these values' errors may be larger. On the molecules by which we chose the PAW files, r²SCAN's shifts differed on average from those of all-electron PySCF, whose whole core relaxes, by 0.03 eV for O (2%; 8 molecules; 0.05 eV in the final-state part alone), 0.18 eV for Si (7%; 6 molecules; 0.11 eV in the final-state part alone) and 0.05 eV for C (1%; 10 molecules; 0.03 eV in the final-state part alone). In tests on a few insulators and semiconductors, a line moved by 0.03 eV on average and 0.16 at most with the holes twice as far apart, at the same coverage (21 holes, in PBEsol); by 0.03 eV on average and 0.10 at most with a thicker slab (9 holes, in PBEsol); by 0.01 eV on average and 0.08 at most with a finer k-mesh (15 holes, in PBEsol); by 0.03 eV on average and 0.13 at most with a cutoff of 600 eV and exact projectors (9 holes, in r²SCAN). Between our thin slabs of one compound, the distance of the substrate's own lines from each other varies by up to about 0.4 eV (0.7 in SrTiO₃). No shift of a surface species from a free molecule was checked against measurements, and such a one also has the error of the face's vacuum level. The lines are for this coverage, and include the field of the species in the other cells. In three PBEsol tests outside metals, a quarter of the coverage moved a line by 0.14 to 0.37 eV, or 14 to 27% of the species' change to the vacuum level. A line also depends on its structure: bonds 0.02 Å shorter moved one molecule's Hf 4f by 0.22 eV.", "substrate": {"about": "Its own lines are of a hole on one atom near the clean slab's middle, which is only 7 Å under its outermost atoms, moved by their initial-state shifts to the mean of that element's atoms there.", "binding_energy_eV": {"Si 2p3/2": {"r²SCAN": 108.38, "HSE06": 108.42, "PBEsol": 108.13}, "O 1s": {"r²SCAN": 537.58, "HSE06": 537.54, "PBEsol": 537.54}}, "standard_deviation_of_those_atoms'_levels_in_r²SCAN_eV": {"Si": 0.18, "O": 0.16}, "electronic_permittivity_in_the_slab's_middle_in_r²SCAN": 2.3, "change_of_the_vacuum_level_from_the_clean_face's_in_r²SCAN_eV": 0.04}, "lines": [{"line": "O 1s", "atom": "O1", "which_is": "O, bonded to C and Si of the surface", "atoms_like_it_with_itself": 1, "bond_lengths_ang": {"surface C": [1.42], "surface Si": [1.64]}, "height_over_the_clean_face's_outermost_heavy_atom_ang": -0.6, "binding_energy_eV": {"r²SCAN": 536.97, "HSE06": 536.93, "PBEsol": 537.02}, "shifts": [{"from": "the substrate's own line", "eV": {"r²SCAN": -0.62, "HSE06": -0.62, "PBEsol": -0.52}, "initial-state_part_in_r²SCAN_eV": -0.84, "final-state_part_in_r²SCAN_eV": 0.22}, {"from": "free H2O's O bonded to 2 H", "eV": {"r²SCAN": -2.93, "HSE06": -2.97, "PBEsol": -2.88}, "initial-state_part_in_r²SCAN_eV": -0.5, "final-state_part_in_r²SCAN_eV": -2.43}], "in_r²SCAN": {"bader_charge_without_and_with_the_hole_e": [-1.39, -0.78], "species'_gain_of_bader_electrons_with_the_hole": 0.39, "correction_for_the_hole's_images_already_included_eV": 2.49}}, {"line": "Si 2p3/2", "atom": "Si2", "which_is": "surface Si bonded to O and 2 C, and to O of the species", "atoms_like_it_with_itself": 1, "bond_lengths_ang": {"O": [1.65], "C": [1.85, 1.86], "species O": [1.64]}, "height_over_the_clean_face's_outermost_heavy_atom_ang": -1.7, "binding_energy_eV": {"r²SCAN": 106.31, "HSE06": 106.32, "PBEsol": 106.18}, "shifts": [{"from": "the substrate's own line", "eV": {"r²SCAN": -2.08, "HSE06": -2.1, "PBEsol": -1.94}, "initial-state_part_in_r²SCAN_eV": -1.92, "final-state_part_in_r²SCAN_eV": -0.16}], "in_r²SCAN": {"bader_charge_without_and_with_the_hole_e": [3.0, 2.58], "correction_for_the_hole's_images_already_included_eV": 2.42}}, {"line": "C 1s", "atom": "C3", "which_is": "surface C bonded to 3 H, and to O of the species", "atoms_like_it_with_itself": 1, "bond_lengths_ang": {"H": [1.09, 1.09, 1.1], "species O": [1.42]}, "height_over_the_clean_face's_outermost_heavy_atom_ang": 0.1, "binding_energy_eV": {"r²SCAN": 291.28, "HSE06": 291.28, "PBEsol": 291.18}, "in_r²SCAN": {"bader_charge_without_and_with_the_hole_e": [0.62, -0.56], "correction_for_the_hole's_images_already_included_eV": 2.55}}], "agreement_of_the_functionals": {"shifts_whose_sign_they_agree_on": 3, "shifts_whose_sign_they_disagree_on": 0, "their_mean_span": "0.11 eV, or 6% of the shifts' mean size"}, "clean_face's_top_atoms'_binding_energies_in_r²SCAN_eV": ["C bonded to 3 H and Si, 0.3 Å deep: 289.12", "Si bonded to O and 3 C, 1.4 Å deep: 105.89", "O bonded to H and Si, 3.2 Å deep: 537.10", "O bonded to H and Si, 3.8 Å deep: 538.13", "O bonded to 2 Si, 4.9 Å deep: 537.47", "Si bonded to 4 O, 3.9 Å deep: 107.62", "Si bonded to 4 O, 4.1 Å deep: 108.18"], "structure": {"about": "In Å, with z along the outward normal. The atoms with lines are numbered, and the rest of the species and the slab's nearest atoms follow.", "cell_ang": [[12.048, 0.0, 0.0], [-0.184, 12.041, 0.0], [0.0, 0.0, 24.0]], "atoms": ["O1 0.00 0.00 0.00", "Si2 0.93 0.73 -1.14", "C3 -1.01 0.73 0.69", "H -1.80 1.04 -0.01", "H -1.45 0.07 1.44", "H -0.60 1.61 1.19", "O -0.09 1.45 -2.21", "C 1.89 -0.59 -2.00", "C 2.00 2.04 -0.37", "H 1.22 -1.35 -2.41", "H 2.47 -0.16 -2.83", "H 2.59 -1.08 -1.33", "H 2.63 1.62 0.42", "H 1.39 2.84 0.07", "H 2.65 2.51 -1.11", "H 1.12 -2.26 0.43", "H -2.00 -1.76 0.00", "Si -0.35 2.71 -3.15", "H -4.32 1.09 0.26", "H -4.22 -0.45 1.11", "C 1.01 -3.33 0.27", "C -2.04 -2.84 0.20", "H 4.44 0.89 -1.32", "O 0.57 3.97 -2.60"]}, "run_times": ["the ground state of a slab in VASP, in PBEsol and then r²SCAN and then HSE06, with its answer to a field (138 atoms): 1,172 s on 16 vCPUs (AMD EPYC).", "a core hole of a slab in VASP, in PBEsol and then r²SCAN and then HSE06, 3 runs (138 atoms): 628 to 926 s each on 16 vCPUs (AMD EPYC)."]}